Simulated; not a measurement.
{"formula": "Cu2InSn", "space_group": "Amm2", "property": "Bader charges", "method": {"name": "r²SCAN, with Bader's analysis of the density", "program": "our DFT code", "known_error": "In our tests on over 100 crystals, our DFT code's and VASP's mean charges of an element differed by 0.01 e in the median, and by about 0.3 e at most, in perchlorates, where our DFT code's match a calculation with all the electrons."}, "notes": ["A Bader charge is not an oxidation state: in a salt it's usually smaller, and in an alloy it also counts how the atoms share the space.", "Our own script averages the atoms' charges, and gives any maximum of the density on a bond between two like atoms of a non-metal or metalloid to those atoms.", "Electrons between the atoms, as in an electride, count as an atom's unless the density has a maximum there.", "The values leave out spin–orbit coupling.", "The remaining notes are on the crystal's structure and ground state.", "r²SCAN puts grey tin, the reference for Sn, about 0.1 eV per atom too far below white tin, the metal (against the real difference in Mehl et al., arXiv:2010.07168). So a metal's formation energy can be about 0.1 eV too high for each Sn atom, as our fit to measured intermetallics also finds, with a wide scatter. That changes its energy above the hull only where elemental Sn is a competing phase."], "structure": {"cell": {"a": 4.095, "b": 3.614, "c": 9.61}, "sites": [["Cu", "2a", 0, 0, 0], ["Cu", "2b", 0.5, 0, 0.1512], ["In", "2a", 0, 0, 0.7203], ["Sn", "2b", 0.5, 0, 0.4319]], "relaxed_in": "r²SCAN", "starting_structure": "a calculated one from the Alexandria database"}, "values": {"mean_charges_e": {"Cu": -0.3, "In": 0.38, "Sn": 0.23}, "mean_basin_volumes_Å3": {"Cu": 14.8, "In": 19.7, "Sn": 21.8}}, "ground_state": {"method": "r²SCAN", "program": "our DFT code", "energy_above_hull_meV_per_atom": 79, "magnetic_order": "none"}, "notes_on_the_results": {"notes": ["The remaining notes are on the crystal's structure and ground state.", "Another structure of this formula, one from Alexandria in space group Pmmn, lies 51 meV per atom below the crystal."]}, "run_times": {"this_property": ["Our DFT code, r²SCAN single point with Bader charges (4 atoms, 2,940 k-points): 57 s on 4 vCPUs (Intel Xeon)."]}}